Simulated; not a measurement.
{"formula": "Ba3YInS6", "space_group": "R-3c", "property": "Seebeck coefficient against doping and temperature", "of": {"carriers": "electrons"}, "method": {"name": "Boltzmann equation at a constant relaxation time, on r²SCAN's bands with spin–orbit coupling and without rVV10", "program": "The DFT code and BoltzTraP2 26.3.1", "known_error": "In our only tests with gaps over 1 eV in r²SCAN, on three oxides and TiCoSb, whose gaps reach 2.2 eV, it fell short of all 14 measured coefficients, typically by a third. Our checks add no k-points between the lines that a note describes, so a value can occasionally be off by several times what they show, above all where many bands cross near an edge, as in a supercell."}, "notes": ["Each mass is that of one parabolic band with as many electrons and the same conductivity or Seebeck coefficient.", "The values without an axis are for grains of all orientations side by side.", "While one sign of carrier conducts, the coefficient depends on how the relaxation time changes with energy, and not on its length. The second set of values has scattering in proportion to the density of states, which in doped crystals missed measurements by more, nearly always falling short, and sometimes had the wrong sign.", "The highest power factor is sought among the dopings of 10¹⁷ to 10²¹ per cm³ that give the coefficient the carriers' own sign, and leave the Fermi level within 0.5 eV of the gap.", "Doping only moves the Fermi level in the static crystal's bands, which is crude at 10²¹ per cm³. Phonon drag and polarons are left out, and whether the crystal can be so doped or so heated isn't calculated.", "The remaining notes are on the crystal's structure and ground state.", "The gap in r²SCAN+rVV10 is typically 20 to 30% too narrow, by our tests."], "values": {"net_doping_per_cm3": [1e+18, 1e+19, 1e+20, 1e+21], "seebeck_coefficient_microvolt_per_K": {"300 K": [-472, -283, -154, -78], "600 K": [-656, -460, -278, -130], "900 K": [-735, -537, -343, -164]}, "seebeck_coefficient_with_scattering_by_density_of_states_microvolt_per_K": {"300 K": [-382, -190, -32, 5], "600 K": [-517, -320, -134, -9], "900 K": [-606, -408, -214, -54]}, "seebeck_coefficient_by_axis_microvolt_per_K": {"a": {"300 K": [-445, -254, -116, -67], "600 K": [-623, -427, -250, -136], "900 K": [-728, -530, -338, -177]}, "c": {"300 K": [-489, -300, -172, -81], "600 K": [-670, -473, -288, -128], "900 K": [-738, -540, -345, -160]}}, "conductivity_over_relaxation_time_1e18_per_ohm_m_s": {"300 K": [0.037, 0.36, 2.8, 17], "600 K": [0.02, 0.2, 1.9, 13], "900 K": [0.013, 0.13, 1.3, 10]}, "conductivity_over_relaxation_time_by_axis_1e18_per_ohm_m_s": {"a": {"300 K": [0.021, 0.2, 1.3, 4.9], "600 K": [0.0089, 0.087, 0.75, 4.4], "900 K": [0.0052, 0.052, 0.49, 3.7]}, "c": {"300 K": [0.068, 0.67, 5.8, 41], "600 K": [0.043, 0.43, 4.1, 30], "900 K": [0.029, 0.29, 2.8, 23]}}, "fermi_level_above_the_conduction_band_bottom_eV": {"300 K": [-0.07, -0.01, 0.07, 0.19], "600 K": [-0.24, -0.12, 0.0, 0.15], "900 K": [-0.45, -0.27, -0.09, 0.1]}, "conductivity_mass_in_electron_masses": {"300 K": [0.76, 0.79, 1.0, 1.7], "600 K": [1.4, 1.4, 1.5, 2.2], "900 K": [2.1, 2.1, 2.2, 2.8]}, "seebeck_mass_in_electron_masses": {"300 K": [0.85, 0.89, 1.4, 2.7], "600 K": [1.8, 1.8, 2.0, 2.5], "900 K": [2.2, 2.2, 2.2, 2.3]}, "highest_power_factor_over_relaxation_time_1e10_W_per_m_K2_s": {"300 K": 12, "600 K": 23, "900 K": 28}, "doping_at_that_power_factor_per_cm3": {"300 K": 5e+20, "600 K": 7e+20, "900 K": 8e+20}, "seebeck_coefficient_at_that_power_factor_microvolt_per_K": {"300 K": -106, "600 K": -156, "900 K": -179}, "gap_of_these_bands_eV": 2.94}, "structure": {"cell": {"a": 12.099, "c": 13.781}, "sites": [["Ba", "18e", 0.3812, 0, 0.25], ["Y", "6a", 0, 0, 0.25], ["In", "6b", 0, 0, 0], ["S", "36f", 0.0277, 0.1836, 0.3826]], "relaxed_in": "r²SCAN+rVV10", "starting_structure": "a guess, made by putting other elements into another crystal's structure, and relaxing or resizing it with learned potentials"}, "ground_state": {"method": "r²SCAN+rVV10", "program": "dft", "energy_above_hull_meV_per_atom": 0, "magnetic_order": "none"}, "notes_on_the_results": {"notes": ["The bands have a gap of 2.94 eV, against a gap of 2.94 eV without spin–orbit coupling.", "Within 0.3 eV of their bottom, the conduction bands have minima at Γ (one valley), at the zone-boundary point k = (0.5, 0.5, 0) (3 valleys, 0.12 eV higher), at a point near k = (0.02, 0, 0.77) (2 valleys, 0.20 eV higher) and at a point near k = (0, 0.02, 0.85) (2 valleys, 0.23 eV higher). Here k is in the reciprocal axes of the conventional cell. Valleys with a barrier of under 15 meV between them count as one. Where two bands cross, the interpolation can make the crossing look like a valley.", "The sums count the calculated bands' states within 1.2 eV of the band edges, with BoltzTraP2's limit on the Fermi function's argument (fd._FD_XMAX) set to 60. For the second set, our script finds the mean squared velocity at each energy in bins of 0.005 meV, on up to eight randomly shifted k-meshes.", "BoltzTraP2 interpolated the bands from 551 k-points that symmetry leaves distinct, and misses further points near the edges by about 1 meV. The crystal's lattice planes lie up to 8.3 Å apart, so each k-point near a band edge was put on a line of 16 across the zone, at right angles to those planes. As a check, the sums were repeated with lines of half as many, with other random shifts. That changes the given tables of Seebeck coefficients and conductivities by 2% or less, with a coefficient's size taken as at least 86 μV/K and at most 500."]}, "run_times": {"this_property": ["r²SCAN single point, 2 runs (22 atoms): 16 s (3×3×3 k-mesh) and 26 s (80 k-points) on 4 vCPUs (AMD EPYC).", "r²SCAN single point with band energies (22 atoms, 3×3×3 k-mesh, bands at 27 k-points): 17 s on 16 vCPUs (AMD EPYC).", "r²SCAN single point with band energies (22 atoms, 3×3×3 k-mesh, bands at 9 k-points): 17 s on 4 vCPUs (AMD EPYC).", "r²SCAN+SOC single point with band energies, 3 runs (22 atoms, 3×3×3 k-mesh): from 25 s (bands at 3 k-points) to 36 s (bands at 61 k-points) on 16 vCPUs, summing to 87 s.", "r²SCAN+SOC single point with band energies, 3 runs (22 atoms, 3×3×3 k-mesh): from 5.0 min (bands at 171 k-points) to 6.5 min (bands at 170 k-points) on 16 vCPUs (Intel Xeon), summing to 18 min.", "BoltzTraP2, band interpolation and Boltzmann transport, 2 runs (22 atoms, 25 bands): 31 s (244 irreducible k-points) and 33 s (551 irreducible k-points) on 4 vCPUs (Intel Xeon).", "BoltzTraP2, band interpolation and search for valleys (22 atoms, 25 bands, 46 irreducible k-points): 2 s on 4 vCPUs (AMD EPYC).", "Together these used 5.3 vCPU-hours."]}}